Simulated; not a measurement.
{"formula": "RbTmSnBr6", "space_group": "P312", "property": "band gap", "method": {"name": "HSE06, without phonons or spin–orbit coupling, but for the values that name the coupling", "program": "our DFT code"}, "notes": ["HSE06's band edges were sought on its k-mesh, at points where the ground state's bands lie at or near their edges, and where its own levels pointed to a narrower gap. So a place that symmetry doesn't fix is usually taken from those bands, and is only rough.", "Real 4f levels can lie within the gap, and absorb light below it.", "Coordinates of k are in the reciprocal axes of the conventional cell.", "The remaining notes are on the crystal's structure and ground state.", "Tm is calculated as trivalent, with its 4f electrons held in the core, so their moment and levels are left out. Its PAW file is pslibrary's, regenerated with an added f projector that was set by agreement with VASP.", "Tm's empty 4f level may really lie below the conduction band, and narrow the gap.", "The ground state's values with spin–orbit coupling are our DFT code's without it, plus the changes that VASP finds in r²SCAN, since our DFT code can't add it with our PAW files that hold 4f electrons in the core."], "caution": "The crystal's structure or ground state is in some doubt; see the notes after the results.", "structure": {"cell": {"a": 7.476, "c": 6.995}, "sites": [["Rb", "1a", 0, 0, 0], ["Tm", "1d", "1/3", "2/3", 0.5], ["Sn", "1f", "2/3", "1/3", 0.5], ["Br", "6l", 0.0214, 0.3838, 0.2689]], "relaxed_in": "r²SCAN+rVV10", "starting_structure": "a calculated one from the Alexandria database"}, "values": {"band_gap_eV": 4.26, "gap_type": "direct", "valence_top_at": "near k = (0.67, −0.33, 0.22)", "conduction_bottom_at": "near k = (0.67, −0.33, 0.22)", "least_direct_gap_eV": 4.26, "band_gap_with_spin_orbit_eV": 4.01, "least_direct_gap_with_spin_orbit_eV": 4.01}, "ground_state": {"method": "r²SCAN+rVV10", "program": "our DFT code", "energy_above_hull_meV_per_atom": 31, "band_gap_eV": 3.75, "band_gap_with_spin_orbit_eV": 3.49, "magnetic_order_without_4f_moments": "none"}, "notes_on_the_results": {"notes": ["The gap with spin–orbit coupling is HSE06's, less the 0.25 eV that the coupling takes from the gap in VASP's r²SCAN on this structure. That is only an estimate, and may be too wide, since VASP's band edges weren't searched for. The least direct gap with it is estimated in the same way. The coupling can't be added in our DFT code, since our PAW files with 4f electrons in the core are only scalar-relativistic.", "The remaining notes are on the crystal's structure and ground state.", "The ground state's band edges weren't searched for again with spin–orbit coupling, so its gap with that may be too wide."], "on_the_method": {"known_error": "In our tests on ten ionic halides to which it gave 4 to 6 eV, HSE06 was 1.1 to 2.6 eV narrower than the measured band gap."}}, "run_times": {"this_property": ["Our DFT code, HSE06 single point with band energies (9 atoms, 3×3×3 k-mesh, bands at 5 k-points): 79 s on 16 vCPUs (Intel Xeon)."]}}